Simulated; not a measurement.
{"formula": "BaCu2CoSe4", "space_group": "Ama2", "property": "magnetic ground state among collinear orders", "method": {"name": "r²SCAN", "program": "dft", "known_error": "On metals of V to Ni other than oxides and halides in our tests, it told rightly whether a magnet has a net moment or is an antiferromagnet in 82 of 96, made strong magnets' net moments 14% too large on average, and gave moments to 13 of 22 that have no magnetic order. Its competing phases and elements may have used any of our builds. Put on one zero, their energies agreed within 0.13 meV per atom in nine of ten, but about one magnetic run in fifty ended in another state."}, "notes": ["The moments are spins alone, and a site's is that within a sphere whose radius is about 0.4 of its atom's shortest bond.", "A label such as Se2 counts that element's sites, in the structure's order.", "The polarisation is averaged over about 0.1 eV.", "Moments that are too large can reverse the polarisation's sign, as they do in iron.", "In our tests r²SCAN made most magnetic metals' net moments too large, a few by over half. A weak moment can be several times too large, and even a large one may not be real.", "Without a U, r²SCAN can turn an insulating sulfide or selenide with moments into a metal, as r²SCAN did GaV₄S₈ in our tests, though most such metals had no gap in HSE06 either."], "caution": "Some of these results are doubtful; see the notes after them.", "values": {"magnetic_order": "ferromagnetic", "kind_of_order_is_decided_in_this_method": true, "net_moment_μB_per_formula_unit": 1.87, "magnetisation_T": 0.11, "site_moments_μB": {"Cu": -0.1, "Co": 2.02, "Se2": -0.03}, "spin_polarisation_at_fermi_level_percent": 9, "list_of_orders": [{"order": "parallel spins", "energy_meV_per_magnetic_atom": 0}, {"order": "spins opposed in half of the Co–Co pairs at 6.13 Å and none at 6.59 Å", "energy_meV_per_magnetic_atom": 10.8}, {"order": "spins opposed in all of the Co–Co pairs at 6.13 Å and none at 6.59 Å", "energy_meV_per_magnetic_atom": 11.8}, {"order": "spins opposed in 1/4 of the Co–Co pairs at 6.13 Å and half at 6.59 Å", "energy_meV_per_magnetic_atom": 12.1}]}, "structure": {"cell": {"a": 10.532, "b": 11.459, "c": 6.505}, "sites": [["Ba", "4a", 0, 0, 0], ["Cu", "8c", 0.125, 0.2178, 0.4084], ["Co", "4b", 0.25, 0.3627, 0.9083], ["Se", "4b", 0.25, 0.0558, 0.294], ["Se", "4b", 0.25, 0.3773, 0.2643], ["Se", "8c", 0.0818, 0.2563, 0.7667]], "relaxed_in": "r²SCAN", "starting_structure": "a calculated one from the Open Quantum Materials Database"}, "ground_state": {"method": "r²SCAN", "program": "dft", "energy_above_hull_meV_per_atom": 69}, "notes_on_the_results": {"notes": ["By their coarse meshes of k-points, the list's energies can be several meV off.", "This is the lowest state found from 11 collinear starts. The list's distances and energies, per Co, are from rougher runs with fewer k-points, on the structure relaxed from parallel spins. With the full k-points, and relaxed only where that promised a gain, the best other state lies 14.5 meV per Co higher. The list leaves out further states, from +26 up.", "It isn't a half-metal: the minority spin has a gap of 0.80 eV, but the Fermi level lies 0.19 eV below it."]}}